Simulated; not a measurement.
{"formula": "Ac2CuGaO6", "space_group": "P4/mmm", "property": "magnetic ordering temperature, exchange couplings and magnons", "method": {"name": "r²SCAN linear response, with a classical Monte Carlo", "program": "The DFT code and UppASD 6.0.2", "known_error": "On insulators it came within a fifth of the measured ordering temperature for 10 of 16 in our first test, but within a quarter for only 3 of 11 in a second, where it gave 0.5 to 5 times the measured one."}, "notes": ["The spins are turned slightly, with all the electrons free to relax, and the energy is mapped on E = −Σ J e·e over pairs of unit vectors, so a positive J favours parallel spins.", "The magnons are from linear spin-wave theory without anisotropy.", "The response is on a k-mesh of 108 points, with 212 empty bands and a smearing of 0.05 eV.", "The Curie–Weiss temperature is much rougher than an ordering temperature, and can have the wrong sign where couplings compete.", "A coupling's neighbours are the number of such pairs that an atom of its first site has, on average.", "With the same couplings, quantum spins S would have mean-field and Curie–Weiss temperatures (S + 1)/S times as large as these classical ones.", "On Cu, r²SCAN's magnons are probably too high, as Sr₂CuO₂Cl₂'s are by over half.", "The values leave out spin–orbit coupling.", "The remaining notes are on the crystal's structure and ground state.", "r²SCAN can choose the wrong magnetic order, or give one to a crystal that really has none."], "caution": "Some of these results are doubtful; see the notes after them.", "values": {"neel_temperature_K": 489, "mean_field_temperature_K": 833, "curie_weiss_temperature_K": -636, "model_keeps_the_order": true, "magnon_bandwidth_meV": 463, "fastest_magnon_speed_km_per_s": 180, "slowest_magnon_speed_km_per_s": 41, "mean_spins_with_what_they_induce_μB": {"Cu": 1.12}, "chief_couplings": [{"pair": "Cu–Cu", "distance_Å": 3.93, "neighbours": 4, "spins": "opposed", "J_meV": -48.7}, {"pair": "Cu–Cu", "distance_Å": 5.56, "neighbours": 4, "spins": "parallel", "J_meV": -4.5}, {"pair": "Cu–Cu", "distance_Å": 7.86, "neighbours": 4, "spins": "parallel", "J_meV": 10.7}, {"pair": "Cu–Cu", "distance_Å": 7.86, "neighbours": 2, "spins": "parallel", "J_meV": 0.9}]}, "structure": {"cell": {"a": 3.933, "c": 7.851}, "sites": [["Cu", "1a", 0, 0, 0], ["Ga", "1b", 0, 0, 0.5], ["Ac", "2h", 0.5, 0.5, 0.2458], ["O", "2e", 0, 0.5, 0.5], ["O", "2f", 0, 0.5, 0], ["O", "2g", 0, 0, 0.2485]], "relaxed_in": "r²SCAN", "starting_structure": "a calculated one from the Alexandria database"}, "ground_state": {"method": "r²SCAN", "program": "dft", "energy_above_hull_meV_per_atom": 8, "magnetic_order": "antiferromagnetic"}, "notes_on_the_results": {"notes": ["In this calculation it is an insulator.", "All of one atom's couplings add up to: Cu +215 meV. In such a sum each counts as positive where it favours this order. The model fades them out between 7 and 14 Å, and each sum is of the faded ones, though the chief couplings are given whole. In the model, parallel spins lie 190 meV per spin above this order, with the structure held.", "In the model this order is stable against every small turn, so no spiral, canting or other order lies lower.", "In one direction its order has next to no stiffness, since its layers or chains are hardly coupled or since couplings cancel, and a lone layer or chain of such spins never quite orders. So the Monte Carlo's figure is only an estimate: the temperature at which the order spreads across the finite sample that was simulated, or across one of its layers. Whether and where the real crystal orders would depend on its anisotropy and on quantum fluctuations, which are left out.", "The remaining notes are on the crystal's structure and ground state.", "Without a U, the gap in r²SCAN of a compound with moments on an open d shell can be several times too narrow."]}, "run_times": {"this_property": ["r²SCAN single point (20 atoms, 64 k-points, spin-polarised, light settings): 40 s on 4 vCPUs (Intel Xeon).", "r²SCAN single point with exchange couplings (20 atoms, 108 k-points, spin-polarised): 4.8 min on 16 vCPUs (Intel Xeon).", "UppASD, classical Heisenberg Monte Carlo temperature scan with the model's ground state and spin waves (2 spins and 86 couplings per cell, supercells of some thousands of spins): 47 s on 16 vCPUs (AMD EPYC).", "Together these used 91 vCPU-minutes."]}}